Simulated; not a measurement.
{"formula": "K2PrCl5", "space_group": "Pnma", "property": "electric field gradients and quadrupole couplings", "method": {"name": "r²SCAN+rVV10", "program": "our DFT code", "known_error": "In our tests on 74 crystals, 83 quadrupole couplings of various elements lay typically 10% from the measured ones, and within 25% four times in five, though small ones can be far off."}, "notes": ["The gradients are for atoms at rest. Vzz is the tensor's principal value of largest size. A coupling is the size of eQVzz/h, for the isotope's tabulated quadrupole moment Q (Stone, IAEA, INDC(NDS)-0833, 2021). A site's number counts its element's sites in the structure's order.", "Any hyperfine field from the 4f moments of Pr is left out.", "The remaining notes are on the crystal's structure and ground state.", "Pr is calculated as trivalent, with its 4f electrons held in the core, so their moment and levels are left out. Its PAW file is pslibrary's, regenerated with an added f projector that was set by agreement with VASP.", "The gap in r²SCAN+rVV10 is usually too narrow, but the 4f levels that are left out, above all Pr's and Tb's, can really lie inside a wide gap, and make the real one narrower still."], "caution": "Some of these results are doubtful; see the notes after them.", "structure": {"cell": {"a": 12.538, "b": 8.75, "c": 7.908}, "sites": [["K", "8d", 0.1718, 0.0058, 0.0524], ["Pr", "4c", 0.0075, 0.25, 0.5799], ["Cl", "4c", 0.0057, 0.25, 0.9344], ["Cl", "4c", 0.184, 0.25, 0.3664], ["Cl", "4c", 0.2898, 0.25, 0.8319], ["Cl", "8d", 0.0796, 0.545, 0.6692]], "relaxed_in": "r²SCAN+rVV10", "starting_structure": "a calculated one from the Materials Project"}, "values": {"sites": {"K": {"Vzz_1e21_V_per_m2": 0.87, "asymmetry": 0.94, "isotope": "39K", "quadrupole_coupling_size_MHz": 1.28, "highest_NQR_line_MHz": 0.725}, "Pr": {"Vzz_1e21_V_per_m2": null}, "Cl1": {"Vzz_1e21_V_per_m2": 3.58, "asymmetry": 0.12, "Vzz_axis": "along c (towards a neighbouring Pr)", "isotope": "35Cl", "quadrupole_coupling_size_MHz": 7.08, "highest_NQR_line_MHz": 3.55}, "Cl2": {"Vzz_1e21_V_per_m2": 2.5, "asymmetry": 0.24, "Vzz_axis": "towards a neighbouring Pr", "isotope": "35Cl", "quadrupole_coupling_size_MHz": 4.93, "highest_NQR_line_MHz": 2.49}, "Cl3": {"Vzz_1e21_V_per_m2": -3.46, "asymmetry": 0.93, "Vzz_axis": "at 85° to its shortest bond (to Pr)", "isotope": "35Cl", "quadrupole_coupling_size_MHz": 6.83, "highest_NQR_line_MHz": 3.88}, "Cl4": {"Vzz_1e21_V_per_m2": -3.12, "asymmetry": 0.88, "Vzz_axis": "at 85° to its shortest bond (to Pr)", "isotope": "35Cl", "quadrupole_coupling_size_MHz": 6.17, "highest_NQR_line_MHz": 3.46}}}, "ground_state": {"method": "r²SCAN+rVV10", "program": "our DFT code", "energy_above_hull_meV_per_atom": 0, "magnetic_order_without_4f_moments": "none"}, "notes_on_the_results": {"notes": ["In 10²¹ V/m², Vzz comes out as −6.48 (asymmetry 0.79) at Pr. That isn't given as a value, since the 4f electrons are frozen as a round shell, which leaves out their own gradient.", "By Löwdin's projections, Cl1's p orbital along the axis of Vzz holds 1.82 electrons, and the two across it 1.91 each on average; Cl3's p orbital along the axis of Vzz holds 1.92 electrons, and the two across it 1.86 each on average; Cl4's p orbital along the axis of Vzz holds 1.90 electrons, and the two across it 1.82 each on average. These counts move charge from anions to cations, so they compare only between sites with like neighbours, and to about 0.03 electron. In our tests an imbalance of under 0.2 electron followed the gradient poorly.", "Where the asymmetry is near 1, Vzz's sign and axis say little."]}, "run_times": {"this_property": ["Our DFT code, r²SCAN+rVV10 single point with electric field gradients (32 atoms, 48 k-points): 22 s on 16 vCPUs (AMD EPYC).", "Our DFT code, r²SCAN+rVV10 single point (32 atoms, 48 k-points): 31 s on 16 vCPUs (AMD EPYC).", "Together these used 14 vCPU-minutes."]}}